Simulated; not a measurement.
{"formula": "SmOF", "space_group": "R-3m", "property": "band gap under pressure", "method": {"name": "r²SCAN, from cells of slightly less and more volume with the shape and atoms relaxed, at 0 K", "program": "our DFT code", "known_error": "In our tests of r²SCAN on nine mostly stiff crystals without moments, the gap's dE/d ln V was on average 1.0 eV from the measured one and its dE/dP 7 meV per GPa, though a soft crystal's error per GPa can be many times that; none of those tests used our PAW files with 4f in the core."}, "notes": ["With 4f held in the core, the band edges are those of the other electrons, and the real crystal may have a 4f level between them.", "The remaining notes are on the crystal's structure and ground state.", "Sm is calculated as trivalent, with its 4f electrons held in the core, so their moment and levels are left out. Its PAW file is pslibrary's, regenerated with an added f projector that was set by agreement with VASP.", "Sm's empty 4f level may really lie below the conduction band, and narrow the gap.", "The gap in r²SCAN is usually too narrow, unless a real 4f level lies inside it."], "structure": {"cell": {"a": 3.898, "c": 19.401}, "sites": [["Sm", "6c", 0, 0, 0.2419], ["O", "6c", 0, 0, 0.1215], ["F", "6c", 0, 0, 0.3697]], "relaxed_in": "r²SCAN", "starting_structure": "a calculated one from the Materials Project"}, "values": {"gap_slope_with_pressure_meV_per_GPa": 11.1, "gap_slope_with_log_volume_eV": -1.56, "least_direct_gap_slope_with_log_volume_eV": -1.56, "hydrostatic_bulk_modulus_GPa": 141}, "ground_state": {"method": "r²SCAN", "program": "our DFT code", "energy_above_hull_meV_per_atom": 0, "band_gap_eV": 5.14, "magnetic_order_without_4f_moments": "none"}, "notes_on_the_results": {"notes": ["With 2% less and more volume (steps of 0.02 in ln V), and the shape and atoms relaxed, the pressure changes by +2.96 and −2.68 GPa, which is a bulk modulus of 141 GPa. Each 1% of volume changes a by 0.31% and c by 0.38%.", "The r²SCAN gap changes by +31 meV when squeezed and by −32 meV when stretched, so dE/d ln V is −1.56 eV and dE/dP is 11.1 meV per GPa.", "The gap stays direct, so the least direct gap has nearly the same slope."]}, "run_times": {"this_property": ["Our DFT code, r²SCAN relaxation in a fixed cell, 5 runs (6 atoms, 500 k-points): from 10 s (2 steps) to 14 s (5 steps) on 4 vCPUs (AMD EPYC), summing to 60 s.", "Our DFT code, r²SCAN single point with band energies, 3 runs (6 atoms, 108 k-points): from 6 s to 7 s (both of those: bands at 39 k-points) on 4 vCPUs (AMD EPYC), summing to 19 s.", "Together these used 5.3 vCPU-minutes."]}}